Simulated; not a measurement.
{"material": "Ni₂In₃ on InGaAs₂(001)", "family": "metallic compounds on III–V and II–VI semiconductors", "design": {"semiconductor": "InGaAs2", "face": "(001)", "contact": "Ni2In3"}, "name": "Ni₂In₃ on InGaAs₂(001)", "semiconductor": "InGaAs2", "semiconductor_face": "(001)", "contact": "Ni2In3", "contact_structure": "relaxed from COD 1538148", "contact_space_group": "P-3m1", "spin": "none, so any magnetic order is left out", "terminating_element": null, "segregated_element": null, "method": "Periodic cells of alternating semiconductor and contact, each with two interfaces and its own orientation of the contact, which takes the strain. The learned potential PET-MAD chose each cell's endings and arrangement. Our DFT code then relaxed all but the semiconductor's middle in r²SCAN (PAW, 480 eV). A barrier joins r²SCAN's Fermi level to the bulk's HSE06 band edges through the electrostatic potential in that middle, with spin–orbit coupling in the valence edge. It and the interface energy are means of the cell's two interfaces. The interface energy is against the bulk semiconductor and the strained contact, whose strain energy is the learned potential's, at the chemical potentials given, which are in the middle of any range that is left free, and against the pure element for any added atoms. That with no reservoir has each cell at the potentials that favour it least, of those that the two crystals allow with the difference between the two mixed elements held as given. A relaxation has settled once its forces are under 0.12 eV/Å and the next step promises under 0.03 eV, or once they are under 0.35 eV/Å and two steps have gained under 0.03 eV.", "check_against_measurements": {"summary": "This method failed its comparison with measurements on such contacts. Against 47 published barriers of cleanly laid contacts on III–V crystals, nearly all pure metals and two on an antimony-covered face, it was 0.30 eV off (root mean square), and 0.19 eV too low on average. The difference between two contacts on one crystal was 0.22 eV off, which is worse than the 0.17 eV of predicting none, though the difference between two semiconductors under one metal did beat that. These compounds, the ordered alloys and interface energies are unchecked. So these values are this method's, and aren't known to be a real contact's.", "properties": {}}, "notes": ["with one cell, the barrier is that of the arrangement found, and another search could give a different one", "arsenic's chemical potential is against its layers as r²SCAN relaxed them, which lie much further apart than in grey arsenic", "every interface is clean and at 0 K; the search lets the outer 3 to 4 Å of each crystal mix, which for a reactive metal can take up most or all of the contact, as that may be only 11 Å thick", "the search is short and can miss the lowest arrangement, and the barriers have no image lowering or band bending", "the k-mesh is shifted to leave out the zone's centre, so states at a band's very edge aren't sampled; a negative barrier means that the Fermi level lies in the band, and its size is rough", "VASP supplied the band edges' small steps from the k-mesh to the true extrema, and the spin–orbit shift", "the two mixed elements' chemical potentials differ as the energies of formation of InAs and GaAs do, or as nearly as the contact allows", "InGaAs₂ is an ordered crystal, which stands for the alloy with equal parts"], "caution": "Some of these results are doubtful; see the notes after them.", "electron_barrier_eV": -0.01, "hole_barrier_eV": 0.53, "hse06_band_gap_eV": 0.52, "interface_energy_J_per_m2": 0.83, "interface_energy_with_no_reservoir_J_per_m2": 0.99, "values_are": "means over the cells", "cells_without_a_result": 0, "barrier_standard_error_eV": 0.14, "barrier_standard_error_is": "from the 0.14 eV by which such a contact's cells usually scatter", "chemical_potentials_against_the_elements_eV": {"In": -0.19, "Ga": -0.32, "As": -0.54, "Ni": -0.28}, "cells": [{"contact_face": "(01-11)", "contact_strains_percent": [0.9, -0.2], "area_angstrom2": 86.3, "formula": "As39Ga20In60Ni21", "electron_barrier_eV": -0.01, "hole_barrier_eV": 0.53, "interface_energy_J_per_m2": 0.83, "rough_electron_barriers_at_the_semiconductors_upper_and_lower_faces_from_the_field_in_its_middle_eV": [0.11, -0.12], "depth_of_the_deepest_atom_whose_bonding_differs_from_the_bulks_angstrom": 5.9, "k_mesh": [4, 4, 1], "largest_force_eV_per_angstrom": 0.037, "relaxation_settled": true, "thickest_mixed_layer_angstrom": 0.0, "contact_atoms": 57, "contact_atoms_over_3.6_angstrom_from_the_semiconductors": 39, "structure_from_the_learned_potential": {"lattice_angstrom": [[4.154, 8.308, 0.0], [-8.308, 4.154, 0.0], [0.035, 1.863, 37.203]], "species": ["Ni", "Ni", "Ni", "In", "In", "In", "Ni", "Ni", "Ni", "In", "In", "In", "In", "In", "In", "Ni", "In", "In", "In", "As", "As", "As", "As", "In", "Ga", "Ga", "Ga", "Ga", "Ga", "As", "As", "As", "As", "As", "In", "In", "In", "In", "In", "As", "As", "As", "As", "As", "Ga", "Ga", "Ga", "Ga", "Ga", "As", "As", "As", "As", "As", "In", "In", "In", "In", "In", "As", "As", "As", "As", "As", "Ga", "Ga", "Ga", "Ga", "Ga", "As", "As", "As", "As", "As", "In", "In", "In", "In", "In", "As", "As", "As", "As", "As", "Ga", "Ga", "Ga", "Ga", "Ga", "As", "As", "As", "As", "As", "In", "In", "In", "In", "In", "In", "In", "In", "Ni", "Ni", "In", "In", "In", "In", "In", "In", "Ni", "Ni", "Ni", "In", "In", "In", "Ni", "Ni", "Ni", "In", "In", "In", "In", "In", "In", "Ni", "Ni", "Ni", "In", "In", "In", "Ni", "Ni", "Ni", "In", "In", "In", "In", "In", "In"], "cartesian_positions_angstrom": [[-5.835, 5.008, -13.406], [-1.696, 6.367, -13.416], [2.444, 7.77, -13.426], [-4.201, 6.986, -12.854], [-0.114, 8.424, -13.008], [-0.032, 1.488, -12.923], [-2.544, 1.968, -12.473], [1.622, 3.421, -12.189], [-2.614, 9.04, -12.232], [-0.948, 4.218, -11.924], [-0.968, 11.11, -11.975], [-5.157, 9.767, -11.968], [-5.992, 5.417, -10.748], [2.207, 8.195, -10.853], [-1.807, 7.069, -10.827], [-4.349, 7.951, -10.196], [-2.7, 2.64, -10.076], [1.408, 4.191, -9.658], [-2.895, 10.0, -9.635], [-3.851, 12.474, -9.432], [0.33, 6.917, -9.189], [-3.988, 5.946, -8.858], [-0.484, 10.456, -8.434], [-1.429, 4.84, -8.688], [-4.362, 4.152, -7.088], [-4.128, 8.19, -7.632], [-0.057, 0.78, -7.171], [0.263, 3.229, -7.191], [-0.014, 8.395, -7.226], [-6.41, 4.182, -5.84], [2.212, 4.143, -5.998], [2.076, 8.328, -5.95], [-2.087, 4.162, -5.966], [-2.148, 8.268, -5.997], [-2.077, 10.385, -4.323], [-6.231, 6.231, -4.323], [2.077, 6.231, -4.323], [-2.077, 2.077, -4.323], [-2.077, 6.231, -4.323], [-4.154, 2.077, -2.726], [-4.154, 6.231, -2.726], [-4.154, 10.385, -2.726], [0.0, 2.077, -2.726], [0.0, 6.231, -2.726], [-4.154, 4.154, -1.363], [-4.154, 8.308, -1.363], [0.0, 0.0, -1.363], [0.0, 4.154, -1.363], [0.0, 8.308, -1.363], [-6.231, 4.154, 0.0], [2.077, 4.154, 0.0], [2.077, 8.308, 0.0], [-2.077, 4.154, 0.0], [-2.077, 8.308, 0.0], [-2.077, 10.385, 1.597], [-6.231, 6.231, 1.597], [2.077, 6.231, 1.597], [-2.077, 2.077, 1.597], [-2.077, 6.231, 1.597], [-4.154, 2.077, 3.195], [-4.154, 6.231, 3.195], [-4.154, 10.385, 3.195], [0.0, 2.077, 3.195], [0.0, 6.231, 3.195], [-4.154, 4.154, 4.557], [-4.154, 8.308, 4.557], [0.0, 0.0, 4.557], [0.0, 4.154, 4.557], [0.0, 8.308, 4.557], [-6.233, 4.158, 5.93], [2.074, 4.143, 5.929], [2.077, 8.301, 5.923], [-2.076, 4.154, 5.923], [-2.073, 8.298, 5.925], [-2.08, 2.074, 7.51], [-2.064, 10.381, 7.513], [2.076, 6.222, 7.519], [-2.075, 6.226, 7.53], [-6.259, 6.229, 7.545], [-4.143, 10.386, 9.105], [-4.162, 6.218, 9.114], [0.013, 10.361, 9.125], [0.011, 6.21, 9.14], [-0.041, 2.091, 9.157], [-4.146, 8.31, 10.452], [-4.141, 4.129, 10.467], [-4.152, 12.452, 10.473], [0.01, 8.287, 10.492], [-0.021, 4.16, 10.548], [-6.218, 4.23, 11.819], [-2.075, 8.282, 11.836], [-6.2, 8.283, 11.87], [2.098, 8.224, 11.906], [-2.13, 4.222, 11.937], [-2.303, 10.441, 13.315], [-1.976, 2.044, 13.421], [1.873, 6.169, 13.566], [-5.733, 6.218, 13.56], [-2.484, 6.32, 13.61], [-4.119, 8.562, 15.069], [0.185, 3.033, 15.096], [-0.002, 10.164, 15.181], [-2.507, 10.524, 15.835], [1.748, 5.108, 15.839], [-0.732, 5.984, 15.87], [3.34, 7.396, 16.066], [-5.475, 4.559, 16.044], [-1.806, 1.734, 17.125], [-1.733, 8.511, 17.184], [-5.929, 7.248, 17.336], [-0.2, 3.943, 17.536], [-4.364, 9.394, 17.594], [-4.398, 2.574, 17.63], [-2.737, 4.539, 17.998], [1.43, 5.983, 18.208], [-2.763, 11.377, 18.283], [-5.215, 5.115, 18.689], [-1.101, 6.467, 18.654], [3.048, 7.946, 18.79], [0.418, 1.841, 19.132], [-3.649, 7.4, 19.166], [0.476, 8.813, 19.152], [-0.409, 4.497, 20.234], [-4.6, 10.025, 20.289], [-4.565, 3.136, 20.286], [-3.006, 5.36, 20.605], [1.13, 6.768, 20.682], [-7.174, 4.009, 20.688], [-5.513, 5.991, 21.236], [-1.375, 7.352, 21.229], [2.783, 8.741, 21.288], [0.293, 2.437, 21.802], [-3.878, 7.983, 21.863], [0.262, 9.335, 21.799], [-2.299, 3.296, 22.12], [1.825, 4.696, 22.208], [-2.364, 10.229, 22.194], [-3.185, 5.953, 23.32], [0.925, 7.336, 23.35], [-7.362, 4.601, 23.348]]}, "structure_relaxed_in_r2scan": {"lattice_angstrom": [[4.154, 8.308, 0.0], [-8.308, 4.154, 0.0], [0.047, 1.837, 37.219]], "species": ["Ni", "Ni", "Ni", "In", "In", "In", "Ni", "Ni", "Ni", "In", "In", "In", "In", "In", "In", "Ni", "In", "In", "In", "As", "As", "As", "As", "In", "Ga", "Ga", "Ga", "Ga", "Ga", "As", "As", "As", "As", "As", "In", "In", "In", "In", "In", "As", "As", "As", "As", "As", "Ga", "Ga", "Ga", "Ga", "Ga", "As", "As", "As", "As", "As", "In", "In", "In", "In", "In", "As", "As", "As", "As", "As", "Ga", "Ga", "Ga", "Ga", "Ga", "As", "As", "As", "As", "As", "In", "In", "In", "In", "In", "As", "As", "As", "As", "As", "Ga", "Ga", "Ga", "Ga", "Ga", "As", "As", "As", "As", "As", "In", "In", "In", "In", "In", "In", "In", "In", "Ni", "Ni", "In", "In", "In", "In", "In", "In", "Ni", "Ni", "Ni", "In", "In", "In", "Ni", "Ni", "Ni", "In", "In", "In", "In", "In", "In", "Ni", "Ni", "Ni", "In", "In", "In", "Ni", "Ni", "Ni", "In", "In", "In", "In", "In", "In"], "cartesian_positions_angstrom": [[-5.833, 5.011, -13.411], [-1.701, 6.361, -13.398], [2.444, 7.78, -13.435], [-4.207, 6.998, -12.845], [-0.104, 8.43, -13.011], [-0.037, 1.505, -12.935], [-2.547, 1.981, -12.506], [1.612, 3.439, -12.195], [-2.611, 9.054, -12.256], [-0.945, 4.2, -11.927], [-0.958, 11.116, -12.023], [-5.141, 9.756, -11.995], [-6.001, 5.439, -10.75], [2.231, 8.21, -10.871], [-1.803, 7.108, -10.836], [-4.328, 7.981, -10.107], [-2.738, 2.596, -10.098], [1.415, 4.257, -9.661], [-2.821, 10.013, -9.66], [-3.834, 12.454, -9.433], [0.336, 6.912, -9.217], [-3.984, 5.923, -8.844], [-0.464, 10.447, -8.376], [-1.45, 4.798, -8.759], [-4.338, 4.152, -7.062], [-4.135, 8.193, -7.624], [-0.05, 0.774, -7.162], [0.246, 3.242, -7.203], [-0.006, 8.369, -7.218], [-6.4, 4.182, -5.834], [2.213, 4.147, -5.977], [2.084, 8.32, -5.938], [-2.08, 4.155, -5.955], [-2.154, 8.268, -5.992], [-2.077, 10.385, -4.323], [-6.231, 6.231, -4.323], [2.077, 6.231, -4.323], [-2.077, 2.077, -4.323], [-2.077, 6.231, -4.323], [-4.154, 2.077, -2.726], [-4.154, 6.231, -2.726], [-4.154, 10.385, -2.726], [0.0, 2.077, -2.726], [0.0, 6.231, -2.726], [-4.154, 4.154, -1.363], [-4.154, 8.308, -1.363], [0.0, 0.0, -1.363], [0.0, 4.154, -1.363], [0.0, 8.308, -1.363], [-6.231, 4.154, 0.0], [2.077, 4.154, 0.0], [2.077, 8.308, 0.0], [-2.077, 4.154, 0.0], [-2.077, 8.308, 0.0], [-2.077, 10.385, 1.597], [-6.231, 6.231, 1.597], [2.077, 6.231, 1.597], [-2.077, 2.077, 1.597], [-2.077, 6.231, 1.597], [-4.154, 2.077, 3.195], [-4.154, 6.231, 3.195], [-4.154, 10.385, 3.195], [0.0, 2.077, 3.195], [0.0, 6.231, 3.195], [-4.154, 4.154, 4.557], [-4.154, 8.308, 4.557], [0.0, 0.0, 4.557], [0.0, 4.154, 4.557], [0.0, 8.308, 4.557], [-6.233, 4.154, 5.92], [2.074, 4.142, 5.917], [2.076, 8.299, 5.912], [-2.076, 4.155, 5.915], [-2.073, 8.298, 5.915], [-2.085, 2.07, 7.503], [-2.063, 10.376, 7.511], [2.079, 6.22, 7.513], [-2.069, 6.225, 7.529], [-6.254, 6.226, 7.536], [-4.143, 10.381, 9.093], [-4.16, 6.214, 9.097], [0.01, 10.35, 9.112], [0.018, 6.207, 9.126], [-0.041, 2.075, 9.132], [-4.149, 8.302, 10.445], [-4.147, 4.122, 10.452], [-4.151, 12.445, 10.465], [0.016, 8.28, 10.492], [-0.02, 4.142, 10.522], [-6.219, 4.223, 11.796], [-2.077, 8.26, 11.818], [-6.206, 8.257, 11.851], [2.101, 8.236, 11.893], [-2.129, 4.232, 11.885], [-2.262, 10.421, 13.31], [-1.97, 2.078, 13.407], [1.88, 6.161, 13.544], [-5.729, 6.196, 13.563], [-2.479, 6.305, 13.621], [-4.111, 8.603, 15.102], [0.191, 3.057, 15.096], [0.014, 10.187, 15.183], [-2.521, 10.548, 15.84], [1.775, 5.138, 15.834], [-0.736, 5.99, 15.887], [3.343, 7.424, 16.098], [-5.472, 4.581, 16.045], [-1.807, 1.746, 17.131], [-1.73, 8.544, 17.186], [-5.943, 7.276, 17.343], [-0.203, 3.957, 17.549], [-4.37, 9.41, 17.635], [-4.41, 2.573, 17.632], [-2.743, 4.538, 17.977], [1.429, 6.002, 18.199], [-2.763, 11.389, 18.279], [-5.218, 5.133, 18.695], [-1.108, 6.471, 18.647], [3.042, 7.954, 18.825], [0.418, 1.86, 19.131], [-3.647, 7.422, 19.172], [0.469, 8.814, 19.16], [-0.4, 4.504, 20.241], [-4.596, 10.019, 20.314], [-4.567, 3.126, 20.278], [-3.003, 5.361, 20.557], [1.129, 6.776, 20.681], [-7.182, 4.016, 20.673], [-5.499, 5.987, 21.249], [-1.38, 7.351, 21.238], [2.789, 8.737, 21.31], [0.3, 2.43, 21.816], [-3.877, 7.976, 21.9], [0.267, 9.319, 21.812], [-2.309, 3.298, 22.12], [1.834, 4.7, 22.226], [-2.359, 10.236, 22.225], [-3.164, 5.94, 23.326], [0.927, 7.331, 23.367], [-7.358, 4.601, 23.361]]}}], "notes_on_the_results": {"notes": ["at electron barriers under 0.17 eV the Fermi level is inside r²SCAN's own conduction band, whose electrons may hold the barrier up", "the search could add or remove atoms at the chemical potentials given, as if from a reservoir, and the interface energy includes what that gained; had the two crystals been their only source, with pure elements left over or the alloy's proportions shifted, the same cells would give 0.99 J/m², or less if those elements reacted in turn", "along (001) this ordered alloy is a stack of pure planes, and the search tried only three of each face's four endings, so which parent compound's layer meets the contact, and a surplus of up to a plane, may come from that limit or from only a slight preference", "the calculated gap is 0.2 to 0.4 eV narrower than the measured one"]}, "run_times": ["structure search with the learned potential PET-MAD, 4 runs (139 to 186 atoms): 530 to 961 s each on 16 vCPUs (AMD EPYC, Intel Xeon).", "r²SCAN relaxation in our DFT code (140 atoms): 185 s on 16 vCPUs (AMD EPYC).", "r²SCAN single point in our DFT code (140 atoms): 343 s on 60 vCPUs (AMD EPYC)."]}